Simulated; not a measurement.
{"formula": "Ba2Pd3AuSn4", "space_group": "P-4m2", "property": "relaxed structure and formation energy", "method": {"name": "r²SCAN", "program": "dft", "known_error": "On alloys and other crystals with few anions or none in our tests, it missed measured formation enthalpies by 0.05 eV per atom and volumes by 1.5% on average. Its competing phases and elements may have used any of our builds. Put on one zero, their energies agreed within 0.13 meV per atom in nine of ten, but about one magnetic run in fifty ended in another state."}, "notes": ["A learned potential took the relaxation's first steps, and DFT finished it. No distortion of lower symmetry was looked for, except any that an order of spins or orbitals brings, so the crystal may be unstable against one.", "The values with spin–orbit coupling rest on a further run, with no atom moved. All the others leave it out.", "The hull is built from a list of measured and predicted phases of these elements, in the same method. Most of those were relaxed by a learned potential and then loosely by DFT, which in a few left the potential's cell as it was.", "In our tests the cohesive energies of 22 transition metals missed by 0.4 eV per atom on average, and a compound carries its elements' errors in proportion.", "The states at the Fermi level are averaged over about 0.1 eV.", "A label such as Pd1 counts that element's sites, in the structure's order.", "The formation energy is relative to bcc Ba, fcc Pd (ferromagnetic in r²SCAN, unlike the real metal; the moments lower that metal by about 10 meV per Pd atom), fcc Au and grey Sn.", "Our list of phases has no other structure of this formula, so none was compared.", "r²SCAN puts grey tin, the reference for Sn, about 0.1 eV per atom too far below white tin, the metal (against the real difference in Mehl et al., arXiv:2010.07168). So a metal's formation energy can be about 0.1 eV too high for each Sn atom, as our fit to measured intermetallics also finds, with a wide scatter. That changes its energy above the hull only where elemental Sn is a competing phase."], "values": {"formation_energy_eV_per_atom": -0.719, "energy_above_hull_meV_per_atom": 7, "cohesive_energy_eV_per_atom": 4.0, "band_gap_eV": 0.0, "states_at_fermi_level_per_eV_per_atom": 0.5, "unenhanced_sommerfeld_coefficient_mJ_per_K2_per_mol_of_atoms": 1.17, "density_g_per_cm3": 8.45, "volume_Å3_per_atom": 24.87, "magnetic_order": "none", "formation_energy_with_spin_orbit_eV_per_atom": -0.719, "band_gap_with_spin_orbit_eV": 0.0, "states_at_fermi_level_with_spin_orbit_per_eV_per_atom": 0.5, "dimensions_of_bonding": 3, "is_polar": false, "nearest_neighbours_Å": {"Pd–Sn": 2.74, "Au–Sn": 2.75, "Ba–Pd": 3.6}, "neighbours": {"Ba": "6 Pd (2 at 3.60 and 4 at 3.66 Å), 2 Au at 3.60 Å and 8 Sn (4 at 3.63 and 4 at 3.65 Å) [1 more Sn at 4.06 Å]", "Pd1": "4 Sn at 2.75 Å, 4 Au at 3.38 Å and 4 Ba at 3.60 Å", "Pd2": "5 Sn at 2.74 Å and 4 Ba at 3.66 Å", "Au": "4 Sn at 2.75 Å, 4 Pd at 3.38 Å and 4 Ba at 3.60 Å", "Sn1 and Sn2": "4 Pd at 2.74 Å, 4 Sn at 3.38 Å and 4 Ba at 3.65 Å", "Sn3": "3 Pd (1 at 2.74 and 2 at 2.75 Å), 2 Au at 2.75 Å and 4 Ba at 3.63 Å [1 more Ba at 4.06 Å]"}, "lowest_mixture_of_other_formulas": [{"formula": "BaPd2Sn2", "space_group": "P2_1/m", "share_of_atoms": 0.5, "formation_energy_eV_per_atom": -0.752, "structure_is_from": "OQMD"}, {"formula": "BaPdAuSn2", "space_group": "P4/nmm", "share_of_atoms": 0.5, "formation_energy_eV_per_atom": -0.7, "structure_is_from": "OQMD"}], "energy_above_that_mixture_meV_per_atom": 7}, "structure": {"cell": {"a": 4.776, "c": 10.905}, "sites": [["Ba", "2g", 0, 0.5, 0.247], ["Pd", "1a", 0, 0, 0], ["Pd", "2g", 0, 0.5, 0.6236], ["Au", "1b", 0.5, 0.5, 0], ["Sn", "1c", 0.5, 0.5, 0.5], ["Sn", "1d", 0, 0, 0.5], ["Sn", "2g", 0, 0.5, 0.8747]], "relaxed_in": "r²SCAN", "before_relaxation": {"source": "a calculated one from the Alexandria database", "space_group": "P-4m2", "cell": {"a": 4.788, "c": 11.091}, "sites": [["Ba", "2g", 0, 0.5, 0.248], ["Pd", "1a", 0, 0, 0], ["Pd", "2g", 0, 0.5, 0.6256], ["Au", "1b", 0.5, 0.5, 0], ["Sn", "1c", 0.5, 0.5, 0.5], ["Sn", "1d", 0, 0, 0.5], ["Sn", "2g", 0, 0.5, 0.8739]]}}, "notes_on_the_results": {"notes": ["No lower state came from starting with parallel or opposed spins."]}, "run_times": {"relaxation_and_ground_state": ["The learned potential PET-MAD, first guess at the structure, which DFT may not use (10 atoms): 10 s on 4 vCPUs (Intel Xeon).", "r²SCAN single point, 10 runs: from 14 s (10 atoms, 75 k-points, spin-polarised) to 70 s (20 atoms, 64 k-points, spin-polarised, light settings) on 4 vCPUs (AMD EPYC), summing to 5.2 min.", "r²SCAN single point (20 atoms, 64 k-points, spin-polarised, light settings): 32 s on 16 vCPUs (AMD EPYC).", "r²SCAN relaxation (10 atoms, 144 k-points, 5 steps): 28 s on 4 vCPUs (AMD EPYC).", "r²SCAN single point with band energies (10 atoms, 192 k-points, bands at 101 k-points): 16 s on 16 vCPUs (AMD EPYC).", "r²SCAN single point with density of states (10 atoms, 72 k-points, 576-point k-mesh for the density of states): 33 s on 4 vCPUs (AMD EPYC).", "r²SCAN+SOC single point with density of states (10 atoms, 72 k-points, 576-point k-mesh for the density of states): 34 s on 16 vCPUs (AMD EPYC).", "Together these used 47 vCPU-minutes."]}}